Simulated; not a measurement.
{"formula": "LaNiSb", "space_group": "P6_3mc", "property": "orbital make-up of the electronic states", "method": {"name": "r²SCAN, with Löwdin's projections of the states", "program": "our DFT code", "known_error": "In our tests on 61 crystals, our DFT code and VASP agreed within 0.05 eV on a centre and 1 point on a share nine times in ten, but another choice of orbitals often changes a share by 10 to 60% of itself, and typically moves a centre by 0.1 eV, or by 0.3 for an early metal's d and 0.7 for a metal's p."}, "notes": ["Our DFT code projects the states on free atoms' orbitals, made orthogonal by Löwdin's method, and our own script averages over energy, so counts and shares are approximate.", "A shell's centre is the mean energy of the middle 80% of its filled states, over all its element's atoms, and its marks are the means around their 10% and 90% points. Its count includes its share of the bonds, so a formally empty shell has one too.", "Energies are from the Fermi level, and states are counted down to −12 eV, or −17 for La 5d, Sb 5s and Sb 5p. A shell may have gaps between its marks, so its centre is a mean and needn't be a level. Weight in a distant band can pull a mark far out, and the centre too.", "Densities of states are of both spins, and are converged to about 5%, except beside narrow peaks and in dips. Those at the Fermi level are averaged over about 0.1 eV, so beside a steep edge they take in its tail.", "The rest of the states lies in shells that aren't named, such as most elements' outer s, or in no orbital, as between the atoms. Most metals' empty p shells aren't projected on, so their neighbours' counts and shares take in part of that weight.", "The d shell of La is wide enough to take in part of the neighbours' states, so its weight in the filled states and at the Fermi level can be too high.", "The f shell of La is empty in the free atom, so its count is mixed in from other states, and its weight in the filled states and at the Fermi level depends much on the projection.", "These states are calculated without spin–orbit coupling, which would split Sb 5p."], "values": {"filled_shells": {"La 5d": {"electrons_per_atom": 2.1, "centre_eV": -2.51, "lower_mark_eV": null, "upper_mark_eV": -0.6}, "La 4f": {"electrons_per_atom": 0.2, "centre_eV": -1.65, "lower_mark_eV": -4.2, "upper_mark_eV": -0.5}, "Ni 3d": {"electrons_per_atom": 9.0, "centre_eV": -1.54, "lower_mark_eV": -2.8, "upper_mark_eV": -0.8}, "Sb 5s": {"electrons_per_atom": 1.5, "centre_eV": -9.78, "lower_mark_eV": -10.2, "upper_mark_eV": -8.1}, "Sb 5p": {"electrons_per_atom": 3.7, "centre_eV": -3.08, "lower_mark_eV": -4.7, "upper_mark_eV": -0.9}}, "states_at_the_fermi_level_per_eV_per_atom": 0.33, "mean_states_per_eV_per_atom_in_ranges_from_the_fermi_level": {"−1.5 to 0 eV": 1.31, "−0.3 to 0 eV": 0.26, "0 to 0.3 eV": 0.66, "0 to 1.5 eV": 0.48}, "shares_at_the_fermi_level_percent": {"La 5d": 52, "Ni 3d": 20, "Sb 5p": 12, "La 4f": 4, "the rest": 12}, "states_at_the_fermi_level_per_eV_per_atom_of_its_element": {"La 5d": 0.51, "La 4f": 0.039, "Ni 3d": 0.2, "Sb 5s": 0.002, "Sb 5p": 0.12}}, "structure": {"cell": {"a": 4.398, "c": 8.531}, "sites": [["La", "2a", 0, 0, 0], ["Ni", "2b", "1/3", "2/3", 0.2416], ["Sb", "2b", "1/3", "2/3", 0.7507]], "relaxed_in": "r²SCAN", "starting_structure": "a calculated one from the Alexandria database"}, "ground_state": {"method": "r²SCAN", "program": "our DFT code", "energy_above_hull_meV_per_atom": 54, "magnetic_order": "none"}, "notes_on_the_results": {"notes": ["Part of La 5d lies far down, among the s bands, which pull its lower mark down to −7.3 eV, so that isn't given as a value.", "Within 1.5 eV of the Fermi level the density of states, per eV and atom and averaged over about 0.1 eV, is highest (3.95) at the lower end of that range. Within 1.5 eV of the Fermi level it is lowest (0.16) at +1.20 eV."]}, "run_times": {"this_property": ["Our DFT code, r²SCAN single point with density of states (6 atoms, 324 k-points, 2,312-point k-mesh for the density of states): 52 s on 4 vCPUs (AMD EPYC)."]}}